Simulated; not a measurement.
{"formula": "Ba3CaSn3", "space_group": "Cmcm", "property": "relaxed structure and formation energy", "method": {"name": "r²SCAN", "program": "dft", "known_error": "On alloys and other crystals with few anions or none in our tests, it missed measured formation enthalpies by 0.05 eV per atom and volumes by 1.5% on average. Its competing phases and elements may have used any of our builds. Put on one zero, their energies agreed within 0.13 meV per atom in nine of ten, but about one magnetic run in fifty ended in another state."}, "notes": ["A learned potential took the relaxation's first steps, and DFT finished it. No distortion of lower symmetry was looked for, except any that an order of spins or orbitals brings, so the crystal may be unstable against one.", "The values with spin–orbit coupling rest on a further run, with no atom moved. All the others leave it out.", "The hull is built from a list of measured and predicted phases of these elements, in the same method. Most of those were relaxed by a learned potential and then loosely by DFT, which in a few left the potential's cell as it was.", "The states at the Fermi level are averaged over about 0.1 eV.", "A label such as Ba1 counts that element's sites, in the structure's order.", "The formation energy is relative to bcc Ba, fcc Ca and grey Sn.", "Our list of phases has no other structure of this formula, so none was compared.", "r²SCAN puts grey tin, the reference for Sn, about 0.1 eV per atom too far below white tin, the metal (against the real difference in Mehl et al., arXiv:2010.07168). So a metal's formation energy can be about 0.1 eV too high for each Sn atom, as our fit to measured intermetallics also finds, with a wide scatter. That changes its energy above the hull only where elemental Sn is a competing phase."], "structure": {"cell": {"a": 5.246, "b": 12.536, "c": 16.811}, "sites": [["Ba", "4c", 0, 0.0245, 0.25], ["Ba", "8f", 0, 0.293, 0.1103], ["Ca", "4a", 0, 0, 0], ["Sn", "4c", 0, 0.727, 0.25], ["Sn", "8f", 0, 0.4074, 0.5992]], "relaxed_in": "r²SCAN", "before_relaxation": {"source": "a calculated one from the Alexandria database", "space_group": "Cmcm", "cell": {"a": 5.247, "b": 12.619, "c": 16.827}, "sites": [["Ba", "4c", 0, 0.0228, 0.25], ["Ba", "8f", 0, 0.2944, 0.1092], ["Ca", "4a", 0, 0, 0], ["Sn", "4c", 0, 0.7273, 0.25], ["Sn", "8f", 0, 0.4077, 0.5991]]}}, "values": {"formation_energy_eV_per_atom": -0.774, "energy_above_hull_meV_per_atom": 63, "cohesive_energy_eV_per_atom": 3.34, "band_gap_eV": 0.0, "states_at_fermi_level_per_eV_per_atom": 0.12, "unenhanced_sommerfeld_coefficient_mJ_per_K2_per_mol_of_atoms": 0.28, "density_g_per_cm3": 4.86, "volume_Å3_per_atom": 39.48, "magnetic_order": "none", "formation_energy_with_spin_orbit_eV_per_atom": -0.777, "band_gap_with_spin_orbit_eV": 0.0, "states_at_fermi_level_with_spin_orbit_per_eV_per_atom": 0.12, "dimensions_of_bonding": 3, "is_polar": false, "nearest_neighbours_Å": {"Sn–Sn": 3.04, "Ca–Sn": 3.32, "Ba–Sn": 3.62}, "neighbours": {"Ba1": "7 Sn (2 at 3.65, 1 at 3.73 and 4 at 3.75 Å), 6 Ba (2 at 4.10 and 4 at 4.56 Å) and 2 Ca at 4.21 Å", "Ba2": "6 Sn at 3.62 to 3.80 Å, 6 Ba at 4.10 to 4.70 Å and 3 Ca (1 at 4.12 and 2 at 4.13 Å)", "Ca": "4 Sn at 3.32 Å and 8 Ba (2 at 4.12, 4 at 4.13 and 2 at 4.21 Å)", "Sn1": "2 Sn at 3.04 Å (113° apart) and 7 Ba (4 at 3.62, 2 at 3.65 and 1 at 3.73 Å)", "Sn2": "1 Sn at 3.04 Å, 2 Ca at 3.32 Å and 6 Ba at 3.64 to 3.80 Å"}, "lowest_mixture_of_other_formulas": [{"formula": "BaSn", "space_group": "Cmcm", "share_of_atoms": 0.571, "formation_energy_eV_per_atom": -0.846, "structure_is_from": "the Materials Project"}, {"formula": "BaCaSn", "space_group": "Pnma", "share_of_atoms": 0.429, "formation_energy_eV_per_atom": -0.826, "structure_is_from": "the Materials Project"}], "energy_above_that_mixture_meV_per_atom": 63}, "notes_on_the_results": {"notes": ["No moments survive from a start with parallel spins.", "It has no gap, as the valence and conduction bands overlap, by at least 0.26 eV.", "With spin–orbit coupling it has no gap, as the valence and conduction bands overlap by at least 0.22 eV. Without it there is none, as they overlap by at least 0.26 eV. The two overlaps come from different k-points, so a change in them needn't all be the coupling's."]}, "run_times": {"relaxation_and_ground_state": ["The learned potential PET-MAD, first guess at the structure, which DFT may not use (14 atoms): 14 s on 4 vCPUs (AMD EPYC).", "r²SCAN single point, 2 runs (14 atoms): 18 s (80 k-points, light settings) and 24 s (24 k-points, spin-polarised) on 4 vCPUs (AMD EPYC).", "r²SCAN single point (14 atoms, 80 k-points, spin-polarised, light settings): 13 s on 16 vCPUs (AMD EPYC).", "r²SCAN relaxation, 2 runs (14 atoms): 17 s (160 k-points, 2 steps) and 27 s (80 k-points, 7 steps) on 16 vCPUs (AMD EPYC).", "r²SCAN single point with band energies, 3 runs (14 atoms, 96 k-points): from 11 s (bands at 17 k-points) to 31 s (bands at 112 k-points) on 16 vCPUs (AMD EPYC), summing to 55 s.", "r²SCAN single point with density of states (14 atoms, 54 k-points, 432-point k-mesh for the density of states): 19 s on 16 vCPUs (AMD EPYC).", "r²SCAN+SOC single point with density of states (14 atoms, 54 k-points, 432-point k-mesh for the density of states): 61 s on 16 vCPUs (AMD EPYC).", "r²SCAN+SOC single point with band energies (14 atoms, 54 k-points, bands at 14 k-points): 16 s on 16 vCPUs (AMD EPYC).", "Together these used 59 vCPU-minutes."]}}